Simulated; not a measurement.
{"formula": "YbRuIrSi2", "space_group": "I-4m2", "property": "relaxed structure and formation energy", "method": {"name": "r²SCAN", "program": "dft", "known_error": "On alloys and other crystals with few anions or none in our tests, it missed measured formation enthalpies by 0.05 eV per atom and volumes by 1.5% on average. Its competing phases and elements may have used any of our builds. Put on one zero, their energies agreed within 0.13 meV per atom in nine of ten, but about one magnetic run in fifty ended in another state."}, "notes": ["A learned potential took the relaxation's first steps, and DFT finished it. No distortion of lower symmetry was looked for, except any that an order of spins or orbitals brings, so the crystal may be unstable against one.", "The values with spin–orbit coupling rest on a further run, with no atom moved and the spins started along c. All the others leave it out.", "The hull is built from a list of measured and predicted phases of these elements, in the same method. Most of those were relaxed by a learned potential and then loosely by DFT, which in a few left the potential's cell as it was.", "In our tests the cohesive energies of 22 transition metals missed by 0.4 eV per atom on average, and a compound carries its elements' errors in proportion.", "The states at the Fermi level are averaged over about 0.1 eV.", "The formation energy is relative to fcc Yb, hcp Ru, fcc Ir and diamond Si.", "Our list of phases has no other structure of this formula, so none was compared.", "r²SCAN binds trivalent Yb too weakly, by about 0.6 eV for each Yb atom beyond its usual error, and divalent YbCl₂ by 0.4, in our tests against measurement. It also puts Yb's filled 4f levels too high, which narrows the gap of a compound of divalent Yb or closes it."], "caution": "Some of these results are doubtful; see the notes after them.", "values": {"formation_energy_eV_per_atom": -1.019, "energy_above_hull_meV_per_atom": 0, "cohesive_energy_eV_per_atom": 5.97, "band_gap_eV": 0.0, "states_at_fermi_level_per_eV_per_atom": 0.82, "unenhanced_sommerfeld_coefficient_mJ_per_K2_per_mol_of_atoms": 1.93, "density_g_per_cm3": 10.57, "volume_Å3_per_atom": 16.42, "magnetic_order": "ferromagnetic", "kind_of_order_is_decided_in_this_method": true, "net_moment_μB_per_formula_unit": 0.3, "formation_energy_with_spin_orbit_eV_per_atom": -1.023, "band_gap_with_spin_orbit_eV": 0.0, "states_at_fermi_level_with_spin_orbit_per_eV_per_atom": 1.41, "dimensions_of_bonding": 3, "is_polar": false, "nearest_neighbours_Å": {"Ir–Si": 2.37, "Ru–Si": 2.37, "Yb–Si": 3.17}, "neighbours": {"Yb": "8 Si at 3.17 Å, 4 Ru at 3.18 Å and 4 Ir at 3.18 Å [2 more Si at 3.60 Å]", "Ru": "4 Si at 2.37 Å, 4 Ir at 2.91 Å and 4 Yb at 3.18 Å", "Ir": "4 Si at 2.37 Å, 4 Ru at 2.91 Å and 4 Yb at 3.18 Å", "Si": "2 Ru at 2.37 Å, 2 Ir at 2.37 Å, 1 Si at 2.49 Å and 4 Yb at 3.17 Å [1 more Yb at 3.60 Å]"}, "lowest_mixture_of_other_formulas": [{"formula": "YbIr2Si2", "space_group": "I4/mmm", "share_of_atoms": 0.5, "formation_energy_eV_per_atom": -1.108, "structure_is_by_analogy": true}, {"formula": "YbRu2Si2", "space_group": "I4/mmm", "share_of_atoms": 0.5, "formation_energy_eV_per_atom": -0.866, "structure_is_from": "the Materials Project"}], "energy_above_that_mixture_meV_per_atom": -32}, "structure": {"cell": {"a": 4.115, "c": 9.699}, "sites": [["Yb", "2a", 0, 0, 0], ["Ru", "2c", 0, 0.5, 0.25], ["Ir", "2d", 0, 0.5, 0.75], ["Si", "4e", 0, 0, 0.3715]], "relaxed_in": "r²SCAN", "before_relaxation": {"source": "a calculated one from the Open Quantum Materials Database", "space_group": "I-4m2", "cell": {"a": 4.161, "c": 9.742}, "sites": [["Yb", "2a", 0, 0, 0], ["Ru", "2c", 0, 0.5, 0.25], ["Ir", "2d", 0, 0.5, 0.75], ["Si", "4e", 0, 0, 0.3709]]}}, "notes_on_the_results": {"notes": ["DFT often gives a metal weak moments that the real one lacks, so this one's may not be real.", "Spin–orbit coupling's change in the states at the Fermi level is so large that it may come from a sharp peak in the density of states, and is then unreliable.", "Spin–orbit coupling takes its largest spin moment from 0.33 to 0.21 μB."]}, "run_times": {"relaxation_and_ground_state": ["The learned potential PET-MAD, first guess at the structure, which DFT may not use (5 atoms): 11 s on 4 vCPUs (AMD EPYC).", "r²SCAN single point, 2 runs (spin-polarised): 27 s (5 atoms, 128 k-points) and 80 s (10 atoms, 196 k-points, light settings) on 4 vCPUs (Intel Xeon).", "r²SCAN single point (10 atoms, 576 k-points, spin-polarised): 2.9 min on 16 vCPUs (Intel Xeon).", "r²SCAN relaxation (5 atoms, 512 k-points, spin-polarised, 6 steps): 32 s on 4 vCPUs (Intel Xeon).", "r²SCAN single point, 8 runs: from 7 s (5 atoms, 400 k-points, light settings) to 39 s (10 atoms, 216 k-points, spin-polarised, light settings) on 4 vCPUs (Intel Xeon), summing to 2.7 min.", "r²SCAN single point (10 atoms, 256 k-points, spin-polarised, light settings): 18 s on 16 vCPUs (Intel Xeon).", "r²SCAN relaxation (10 atoms, 576 k-points, spin-polarised, 4 steps): 5.9 min on 16 vCPUs (Intel Xeon).", "r²SCAN single point with band energies (5 atoms, 1,152 k-points, bands at 284 k-points, spin-polarised): 9 s on 16 vCPUs (AMD EPYC).", "r²SCAN single point with density of states (5 atoms, 243 k-points, 1,944-point k-mesh for the density of states, spin-polarised): 23 s on 4 vCPUs (Intel Xeon).", "r²SCAN+SOC single point with density of states (5 atoms, 243 k-points, 1,944-point k-mesh for the density of states): 16 s on 16 vCPUs (Intel Xeon).", "Together these used 2.9 vCPU-hours."]}}